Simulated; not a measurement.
{"formula": "BaYZn3GaO7", "space_group": "P6_3mc", "property": "vacancy", "of": {"defect": "Ga vacancy", "charge": 0}, "method": {"name": "r²SCAN supercell, relaxed in a fixed cell", "program": "dft", "known_error": "In 25 pure metals the vacancy's energy was 0.3 eV from the measured one on average and up to 1.1 eV off, and five vacancies other than O's in compounds with a gap were 0.2 to 1.1 eV too low; no alloy or metallic compound was checked, and of magnetic compounds only two oxides, whose O vacancies were 0.3 and 0.9 eV too high."}, "notes": ["Only the neutral defect was calculated, though in a crystal with a gap a charged one may cost less.", "The remaining notes are on the crystal's structure and ground state.", "The gap in r²SCAN is typically 20 to 30% too narrow, by our tests."], "values": {"formation_energy_with_its_atom_put_in_its_element_eV": null, "element_as": null, "change_of_net_moment_muB": null}, "structure": {"cell": {"a": 6.336, "c": 10.304}, "sites": [["Ba", "2b", "1/3", "2/3", 0], ["Y", "2b", "1/3", "2/3", 0.3488], ["Zn", "6c", 0.1708, 0.8292, 0.6643], ["Ga", "2a", 0, 0, 0.4137], ["O", "2a", 0, 0, 0.2326], ["O", "6c", 0.1588, 0.8412, 0.4719], ["O", "6c", 0.4929, 0.5071, 0.2144]], "relaxed_in": "r²SCAN", "starting_structure": "a calculated one from the Materials Project"}, "ground_state": {"method": "r²SCAN", "program": "dft", "energy_above_hull_meV_per_atom": 0, "magnetic_order": "none"}, "notes_on_the_results": {"notes": ["Its energy isn't settled. Of the 39 atoms over 5.2 Å away, it moves 2 by more than the 0.5 Å that is allowed. The largest such move is O's 0.62 Å, so the supercell may be too small for it, or the crystal unstable. The crystal itself has a lower form, into which the defect lets it relax. With the atom put back, the supercell of 78 atoms relaxes to 5 meV per atom under the crystal, or 0.36 eV in all. There O has moved furthest, by 0.55 Å, and to within 0.1 Å the space group is P31m. In a supercell of 78 atoms that repeats every 10.3 Å, the calculation gave 8.78 eV for the vacancy, against α-Ga (space group Cmce). The vacancy is set against the supercell relaxed without it, which lies 0.36 eV under the undistorted crystal. The cell's net moment changed by 1.00 μB. A lone vacancy's energy in this crystal may be very different, so nothing here counts as a value. A learned potential (PET-OMat) finds the crystal itself ready to distort, as DFT does, so DFT started from the undistorted crystal. There was no general search for other minima, and one may be lower. Four further starting structures for DFT had a new bond between two of the vacancy's anions, or one anion moved into the empty site. One of the second kind gave the lowest form. Its lead over the other forms may include the crystal's own gain."]}, "run_times": {"this_property": ["The learned potential PET-OMat, relaxations of a supercell with a vacancy (77 atoms, 1 defect position): 92 s on 16 vCPUs (AMD EPYC).", "r²SCAN relaxation in a fixed cell, 11 runs (2×2×2 k-mesh): from 27 s (77 atoms, 8 steps) to 2.7 min (77 atoms, spin-polarised, 13 steps) on 16 vCPUs (Intel Xeon), summing to 15 min.", "r²SCAN single point, 14 runs: from 24 s (77 atoms, 2×2×2 k-mesh, spin-polarised) to 2.6 min (77 atoms, 3×3×3 k-mesh, spin-polarised) on 16 vCPUs (Intel Xeon), summing to 14 min.", "r²SCAN single point, 2 runs (26 atoms): 12 s (24 k-points) and 22 s (81 k-points) on 4 vCPUs (Intel Xeon).", "Together these used 8.3 vCPU-hours.", "Its runs, timed or not, include those on the perfect crystal, but not any shared ones behind its element's energy."]}}